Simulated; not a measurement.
{"formula": "Rb2PbCoF6", "space_group": "C2/m", "property": "effective masses", "method": {"name": "r²SCAN+U without spin–orbit coupling or phonons, as the bare bands' conductivity masses, averaged over each edge's carriers at 300 K", "program": "The DFT code and BoltzTraP2 26.3.1"}, "notes": ["A carrier's mass is the harmonic mean over directions.", "The distance to the next band is the least at one k-point, among the states within 0.1 eV of the edge.", "Spin–orbit coupling on its heavy atoms can change the masses markedly.", "The moments are held in their order, which a real crystal may have lost at 300 K. Another order, even of nearly the same energy, can halve or double a heavy mass.", "Values are capped at 50 mₑ. A heavier mass is only rough, and the interpolation's noise can make it far too light.", "These masses can depend strongly on the U, and with the same U two codes differed by a quarter in one of our tests. Real carriers in such a crystal may hop as small polarons, which are left out.", "The remaining notes are on the crystal's structure and ground state.", "In our tests on five chlorides and bromides, the gap in r²SCAN with a U was up to 1.5 eV too narrow. We have tested no fluoride, whose gap may be several eV too narrow.", "With spin–orbit coupling a gap in r²SCAN+U is usually too narrow, so it needn't be nearer the real one than the gap without.", "r²SCAN+U can choose the wrong magnetic order, or give one to a crystal that really has none.", "With a U, an order of the d orbitals can distort a crystal far more than it really does."], "caution": "Some of these results are doubtful; see the notes after them.", "structure": {"cell": {"a": 10.807, "b": 6.233, "c": 6.31, "beta": 125.06}, "sites": [["Rb", "4i", 0.2466, 0, 0.7421], ["Pb", "2a", 0, 0, 0], ["Co", "2d", 0, 0.5, 0.5], ["F", "4i", 0.2713, 0, 0.2237], ["F", "8j", 0.0274, 0.2677, 0.3007]], "relaxed_in": "r²SCAN+U (U = 2.3 eV on Co)", "starting_structure": "a calculated one from the Alexandria database"}, "values": {"electron_mass_mₑ": "over 50", "electron_masses_by_direction_mₑ": {"along a": "over 50", "along b": "over 50", "normal to the ab plane": "over 50"}, "electron_density_of_states_mass_mₑ": 19, "effective_density_of_conduction_states_at_300_K_per_cm3": 2.1e+21, "distance_to_the_next_conduction_band_of_its_spin_eV": 0.5, "hole_mass_mₑ": 9.6, "hole_masses_by_direction_mₑ": {"at 12° from the normal to the bc plane": 5.2, "at 12° from c": 16, "along b": 18}, "hole_density_of_states_mass_mₑ": 7.4, "effective_density_of_valence_states_at_300_K_per_cm3": 5e+20, "distance_to_the_next_valence_band_of_its_spin_eV": 0.01}, "ground_state": {"method": "r²SCAN+U", "program": "dft", "energy_above_hull_meV_per_atom": 25, "magnetic_order": "antiferromagnetic"}, "notes_on_the_results": {"notes": ["Electrons: 52 mₑ along a, 120 along b and 360 normal to the ab plane, with a harmonic mean of 100. Their density-of-states mass, with all bands and valleys, is 18.9 mₑ. At the edge's own wavevector, the next band of its spin lies 0.70 eV higher. Among the states within 0.1 eV of the edge, that vertical distance falls to about 0.50 eV.", "The magnetic cell is twice as large as the crystal's primitive cell. That folds the bands, so the next band can be the same one, brought from another wavevector.", "The remaining notes are on the crystal's structure and ground state.", "The crystal's relaxation began in space group I4/mmm with 10 atoms in the primitive cell, and didn't keep that symmetry."], "on_the_method": {"known_error": "We have no test on magnets or on bands as narrow as its electrons' and holes', whose masses depend strongly on the functional and the U, and whose real carriers often hop as small polarons."}}, "run_times": {"this_property": ["r²SCAN+U single point with band energies, 5 runs (20 atoms, 108 k-points, spin-polarised): from 17 s (bands at 40 k-points) to 86 s (bands at 320 k-points) on 16 vCPUs (Intel Xeon), summing to 3.8 min.", "BoltzTraP2, band interpolation and Boltzmann transport (20 atoms, 8 bands, 209 irreducible k-points): 3 s on 4 vCPUs (AMD EPYC).", "Together these used 61 vCPU-minutes."]}}